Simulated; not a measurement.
{"formula": "BaTiTeO6", "space_group": "P312", "property": "phonon spectrum", "method": {"name": "harmonic phonons by finite displacements in r²SCAN", "program": "The DFT code for the forces and phonopy 4.13 for the dynamical matrices, with our own scripts for the force constants, their interpolation and the sums", "known_error": "In our tests of r²SCAN on insulators without moments, the highest optical frequency at Γ, without any longitudinal shift, was typically 1.3% from the measured one (91 crystals) and the entropy at 298 K 1.2% (62), with nine in ten within about 6 and 4%, but one soft polar mode was 30% too low. Those tests had phonopy's usual interpolation, and not this one, which hasn't been tested against measurement. It's least sure for the softest sound waves, which it can make too stiff or too soft, and so for the displacements, above all in layers, chains or molecules."}, "notes": ["The force constants are from frozen waves at 4 distinct wavevectors, on a superlattice that is at least 10 Å across.", "The LO–TO splitting is from Born charges and ε∞ found by perturbation theory with r²SCAN.", "The optical frequencies at Γ are without the shift of the longitudinal modes.", "The sums over the modes are given whether or not the crystal survives to each temperature, and leave out anharmonicity and thermal expansion.", "An instability between the calculated wavevectors could be missed, as could a weak one to a uniform strain.", "The Debye temperature is that of a Debye spectrum with the same mean frequency, and can lie far from the usual one, which rests on the sound waves.", "The values leave out spin–orbit coupling.", "The remaining notes are on the crystal's structure and ground state.", "The gap in r²SCAN is typically 20 to 30% too narrow, by our tests."], "values": {"has_imaginary_modes": false, "highest_frequency_cm-1": 724, "optical_frequencies_at_gamma_cm-1": [94, 94, 102, 146, 195, 195, 242, 273, 317, 317, 365, 365, 424, 424, 489, 489, 549, 562, 562, 618, 661, 674, 674, 693], "highest_longitudinal_frequency_at_gamma_cm-1": 724, "frequencies_at_zone_boundary_cm-1": {"L": [37, 66, 79, 101, 119, 141, 188, 200, 223, 232, 253, 290, 299, 370, 374, 452, 455, 484, 547, 560, 606, 607, 612, 658, 684, 689, 700], "M": [53, 60, 79, 97, 123, 134, 195, 197, 229, 241, 247, 288, 301, 366, 369, 448, 468, 486, 523, 572, 587, 606, 635, 661, 671, 700, 714], "A": [61, 61, 75, 75, 97, 145, 146, 185, 185, 250, 261, 321, 321, 365, 365, 430, 430, 488, 488, 570, 570, 574, 661, 668, 668, 693, 704]}, "dispersion_cm-1": {"(ζ, 0, 0)": {"ζ = 0": [0, 0, 0, 94, 102, 104, 146, 195, 197, 242, 273, 317, 344, 365, 375, 424, 460, 489, 549, 550, 562, 618, 649, 661, 674, 693, 724], "ζ = 1/4*": [38, 63, 80, 83, 106, 134, 145, 199, 210, 246, 259, 302, 332, 369, 369, 432, 464, 488, 534, 559, 577, 612, 643, 661, 673, 698, 719], "ζ = 1/2": [53, 60, 79, 97, 123, 134, 195, 197, 229, 241, 247, 288, 301, 366, 369, 448, 468, 486, 523, 572, 587, 606, 635, 661, 671, 700, 714]}, "(ζ, ζ, 0)": {"ζ = 0": [0, 0, 0, 94, 102, 104, 146, 195, 197, 242, 273, 317, 344, 365, 375, 424, 460, 489, 549, 550, 562, 618, 649, 661, 674, 693, 724], "ζ = 1/3*": [66, 68, 105, 106, 120, 139, 196, 197, 213, 237, 244, 298, 324, 330, 379, 454, 455, 497, 519, 589, 591, 597, 623, 659, 688, 698, 700], "ζ = 1/2": [53, 60, 79, 97, 123, 134, 195, 197, 229, 241, 247, 288, 301, 366, 369, 448, 468, 486, 523, 572, 587, 606, 635, 661, 671, 700, 714]}, "(0, 0, ζ)": {"ζ = 0": [0, 0, 0, 94, 94, 139, 155, 195, 195, 251, 273, 317, 317, 365, 365, 424, 424, 489, 489, 562, 562, 571, 661, 674, 674, 693, 705], "ζ = 1/4*": [37, 37, 64, 87, 89, 141, 154, 189, 192, 249, 268, 319, 319, 365, 366, 426, 429, 488, 489, 565, 567, 572, 661, 671, 672, 693, 705], "ζ = 1/2": [61, 61, 75, 75, 97, 145, 146, 185, 185, 250, 261, 321, 321, 365, 365, 430, 430, 488, 488, 570, 570, 574, 661, 668, 668, 693, 704]}}, "density_of_states": {"bin_width_cm-1": 40, "percent_of_modes": [0, 9, 9, 5, 6, 5, 6, 5, 4, 6, 2, 6, 4, 4, 7, 5, 8, 8, 0]}, "mean_frequency_cm-1": 371, "mean_frequency_by_element_cm-1": {"Ba": 90, "Ti": 315, "Te": 247, "O": 448}, "debye_temperature_of_the_mean_frequency_K": 712, "widest_gap_cm-1": 41, "branch_groups": [{"branches": 11, "range_cm-1": [0, 273], "kinetic_energy_percent": {"O": 44, "Ba": 27, "Te": 18, "Ti": 10}}, {"branches": 4, "range_cm-1": [287, 383], "kinetic_energy_percent": {"O": 59, "Ti": 30, "Te": 10}}, {"branches": 2, "range_cm-1": [424, 468], "kinetic_energy_percent": {"O": 87}}, {"branches": 10, "range_cm-1": [484, 724], "kinetic_energy_percent": {"O": 90}}], "zero_point_energy_meV_per_atom": 69.0, "vibrational_free_energy_meV_per_atom": {"50 K": 69, "100 K": 67, "200 K": 56, "298 K": 39, "600 K": -49, "1000 K": -221}, "vibrational_entropy_J_per_K_mol_atoms": {"50 K": 2.0, "100 K": 6.0, "200 K": 13.6, "298 K": 20.3, "600 K": 35.0, "1000 K": 47.1}, "isochoric_heat_capacity_J_per_K_mol_atoms": {"50 K": 3.7, "100 K": 8.0, "200 K": 14.5, "298 K": 18.6, "600 K": 22.9, "1000 K": 24.2}, "isochoric_specific_heat_at_298_K_J_per_g_K": 0.409, "mean_on_site_force_constant_N_per_m": {"Ba": 82, "Ti": 360, "Te": 733, "O": 224}, "rms_displacement_along_one_axis_at_298_K_Å": {"Ba": 0.098, "Ti": 0.082, "Te": 0.07, "O": 0.095}, "rms_displacement_along_one_axis_at_0_K_Å": {"Ba": 0.04, "Ti": 0.042, "Te": 0.031, "O": 0.058}, "rms_displacement_by_axis_at_298_K_Å": {"Ba": {"c": 0.079, "perpendicular to c": 0.106}, "Ti": {"c": 0.103, "perpendicular to c": 0.069}, "Te": {"c": 0.08, "perpendicular to c": 0.065}, "O": {"c": 0.099, "perpendicular to c": 0.093}}}, "structure": {"cell": {"a": 5.233, "c": 5.748}, "sites": [["Ba", "1a", 0, 0, 0], ["Ti", "1d", "1/3", "2/3", 0.5], ["Te", "1f", "2/3", "1/3", 0.5], ["O", "6l", 0.3937, 0.0057, 0.6904]], "relaxed_in": "r²SCAN", "starting_structure": "a calculated one, made by putting other elements into a structure from the Materials Project or the Crystallography Open Database and relaxing it with the learned potential PET-OMat"}, "ground_state": {"method": "r²SCAN", "program": "dft", "energy_above_hull_meV_per_atom": 0, "magnetic_order": "none"}, "notes_on_the_results": {"notes": ["For the interpolation, each force constant, apart from the dipoles' part, which is summed by Ewald's method, is shared among its pair's periodic images, with weights that fall as the seventh power of their distance, and the shares are then adjusted to meet Born and Huang's conditions of rotational invariance and zero stress. That leaves the modes at the superlattice's own wavevectors as they were calculated.", "The zone's boundary is listed only where a wave doubles the cell. The softest mode there has 59% of its kinetic energy on Ba, 18% on O and 15% on Te, and moves the atoms mostly perpendicular to c. Ba moves furthest.", "The dispersion's lines are in the reciprocal axes of the conventional cell, and run from Γ up to the wave that doubles the primitive cell. A point with * is interpolated, which is least sure for the lowest branches, and can make a real mode imaginary, or an imaginary one real. At ζ = 0 the longitudinal modes have their shift for that direction."]}, "run_times": {"this_property": ["r²SCAN single point, 13 runs (9 atoms, 192 k-points): 14 to 21 s each on 4 vCPUs (AMD EPYC), summing to 4.1 min.", "r²SCAN single point, 34 runs (18 atoms, 96 k-points): 10 to 17 s each on 16 vCPUs (AMD EPYC), summing to 7.4 min.", "r²SCAN DFPT permittivity and Born charges with their ground state (9 atoms, 5×5×5 k-mesh, further k-points of its own for the field's response): 10 s on 16 vCPUs (AMD EPYC).", "phonopy, phonon spectrum and thermal properties from given force constants (9 atoms): 3 s on 4 vCPUs (AMD EPYC).", "phonopy, phonon spectrum and thermal properties from given force constants (9 atoms): 16 s on 1 vCPU (Intel Xeon).", "phonopy, phonon density of states from given force constants (9 atoms): 6 s on 1 vCPU (Intel Xeon).", "phonopy, phonon dispersion from given force constants (9 atoms): 1 s on 1 vCPU (Intel Xeon).", "Together these used 2.3 vCPU-hours."]}}